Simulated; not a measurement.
{"formula": "Ba4Cr2WMoO12", "space_group": "R-3m", "property": "relaxed structure and formation energy", "method": {"name": "r²SCAN+U (U = 1 eV on Cr, 3 eV on W and 2.7 eV on Mo)", "program": "dft", "known_error": "On oxides and halides with a U in our tests, it missed measured formation enthalpies by 0.03 eV per atom and volumes by 1% on average. Its competing phases and elements may have used any of our builds. Put on one zero, their energies agreed within 0.13 meV per atom in nine of ten, but about one magnetic run in fifty ended in another state."}, "notes": ["The values with spin–orbit coupling rest on a further run, with no atom moved and the spins started along c. All the others leave it out.", "The hull is built from a list of measured and predicted phases of these elements, in the same method. Most of those were relaxed by a learned potential and then loosely by DFT, which in a few left the potential's cell as it was.", "The energies of the metals with a U, and of O₂, F₂ and Cl₂, each have a shift that is fitted to measured formation enthalpies.", "A label such as Ba1 counts that element's sites, in the structure's order.", "The formation energy is relative to bcc Ba, Cr's fitted energy, W's fitted energy, Mo's fitted energy and O₂'s fitted energy.", "Our list of phases has no other structure of this formula, so none was compared.", "The relaxed crystal is itself among the listed phases, one from the Materials Project.", "The formation energy isn't corrected for spin–orbit coupling.", "The gap in r²SCAN+U may be too narrow, but a U on Mo or W can also open a gap in a crystal that is really a metal.", "r²SCAN+U can choose the wrong magnetic order, or give one to a crystal that really has none."], "caution": "Some of these results are doubtful; see the notes after them.", "values": {"formation_energy_eV_per_atom": -2.754, "energy_above_hull_meV_per_atom": 23, "band_gap_eV": 0.63, "density_g_per_cm3": 7.19, "volume_Å3_per_atom": 13.0, "magnetic_order": "antiferromagnetic", "kind_of_order_is_decided_in_this_method": true, "net_moment_μB_per_formula_unit": 0.0, "band_gap_with_spin_orbit_eV": 0.62, "dimensions_of_bonding": 3, "is_polar": false, "nearest_neighbours_Å": {"W–O": 1.93, "Cr–O": 1.96, "Mo–O": 2.05, "Ba–O": 2.77}, "neighbours": {"Ba1": "12 O (9 at 2.84 and 3 at 2.92 Å) [BaO₁₂ cuboctahedron]", "Ba2": "12 O (3 at 2.77, 6 at 2.84 and 3 at 2.88 Å) [BaO₁₂ cuboctahedron]", "Cr": "6 O (3 at 1.96 and 3 at 2.10 Å) [CrO₆ octahedron]", "W": "6 O at 1.93 Å [WO₆ octahedron]", "Mo": "6 O at 2.05 Å [MoO₆ octahedron]", "O1": "1 W at 1.93 Å, 1 Cr at 2.10 Å (W–O–Cr 178°) and 4 Ba (2 at 2.84, 1 at 2.88 and 1 at 2.92 Å)", "O2": "1 Cr at 1.96 Å, 1 Mo at 2.05 Å (Cr–O–Mo 177°) and 4 Ba (1 at 2.77 and 3 at 2.84 Å)"}, "shortest_distances_of_other_pairs_Å": {"Ba–Cr": 3.41, "Ba–Mo": 3.45, "Ba–W": 3.49, "Ba–Ba": 3.95}, "lowest_mixture_of_other_formulas": [{"formula": "Ba3Cr2WO9", "space_group": "P6_3/mmc", "share_of_atoms": 0.75, "formation_energy_eV_per_atom": -2.822, "structure_is_from": "the Materials Project"}, {"formula": "BaMoO3", "space_group": "P4/mmm", "share_of_atoms": 0.25, "formation_energy_eV_per_atom": -2.641, "structure_is_by_analogy": true}], "energy_above_that_mixture_meV_per_atom": 23}, "structure": {"cell": {"a": 5.67, "c": 28.014}, "sites": [["Ba", "6c", 0, 0, 0.1271], ["Ba", "6c", 0, 0, 0.3769], ["Cr", "6c", 0, 0, 0.249], ["W", "3a", 0, 0, 0], ["Mo", "3b", 0, 0, 0.5], ["O", "18h", 0.1612, 0.8388, 0.9604], ["O", "18h", 0.1658, 0.8342, 0.2103]], "relaxed_in": "r²SCAN+U (U = 1 eV on Cr, 3 eV on W and 2.7 eV on Mo)", "before_relaxation": {"source": "a calculated one from the Materials Project", "space_group": "R-3m", "cell": {"a": 5.771, "c": 28.505}, "sites": [["Ba", "6c", 0, 0, 0.1273], ["Ba", "6c", 0, 0, 0.3772], ["Cr", "6c", 0, 0, 0.2489], ["W", "3a", 0, 0, 0], ["Mo", "3b", 0, 0, 0.5], ["O", "18h", 0.1613, 0.8387, 0.9604], ["O", "18h", 0.166, 0.834, 0.2103]]}}, "notes_on_the_results": {"notes": ["A learned potential took the relaxation's first steps, and DFT finished it. Its relaxation looked for no distortion of lower symmetry, except any that an order of spins or orbitals brings. A separate calculation of its harmonic phonons, in the same method, gave an imaginary mode. That may mean that the crystal would distort at 0 K, but in a metal or a magnet it can also be only an error of that calculation. These values are for the structure as given.", "Through its 12 O, Ba1 shares faces with 6 Ba, 4 Cr, 1 W and 3 Mo, and corners with 12 Ba. Through its 12 O, Ba2 shares faces with 6 Ba, 4 Cr, 3 W and 1 Mo, and corners with 12 Ba. Through its 6 O, Cr shares faces with 8 Ba, and corners with 3 W and 3 Mo. Through its 6 O, W shares faces with 8 Ba, and corners with 6 Cr. Through its 6 O, Mo shares faces with 8 Ba, and corners with 6 Cr.", "Occupations of the d shells' natural orbitals, out of 1 for each spin, with U = 1 eV on Cr and 2.7 eV on Mo and 3 eV on W: Cr, majority 0.98 × 3, 0.29 × 2 and minority 0.22 × 2, 0.13 × 2, 0.11; W, 0.39 × 2, 0.36 × 3 in both spins; Mo, majority 0.96 × 2, 0.34 × 2, 0.32 and minority 0.31 × 2, 0.27, 0.21 × 2.", "The electrons with a U may settle in several states, and this is the lowest that a search found in this cell.", "Whether the band gap is direct is left open, since the calculated cell, of 40 atoms, is nearly 4 copies of a smaller one, whose bands it folds together."]}, "run_times": {"relaxation_and_ground_state": ["r²SCAN+U single point, 10 runs: from 13 s (20 atoms, 75 k-points, light settings) to 28 s (40 atoms, 16 k-points, spin-polarised, light settings) on 4 vCPUs (AMD EPYC), summing to 3.4 min.", "r²SCAN+U single point, 12 runs (spin-polarised): from 7 s (20 atoms, 128 k-points, light settings) to 46 s (40 atoms, 50 k-points, light settings) on 16 vCPUs (AMD EPYC), summing to 4.9 min.", "r²SCAN+U search for the lowest filling of the orbitals, 2 runs (16 k-points, spin-polarised, light settings): 42 s (40 atoms) and 3.2 min (20 atoms) on 4 vCPUs (AMD EPYC).", "r²SCAN+U relaxation, 4 runs (spin-polarised): from 14 s (20 atoms, 64 k-points, 6 steps) to 46 s (40 atoms, 16 k-points, 7 steps) on 16 vCPUs (AMD EPYC), summing to 2.0 min.", "r²SCAN+U single point with band energies, 3 runs (40 atoms, spin-polarised): from 19 s (25 k-points, bands at 10 k-points) to 55 s (98 k-points, bands at 42 k-points) on 16 vCPUs (AMD EPYC), summing to 1.9 min.", "r²SCAN+U+SOC single point with band energies (40 atoms, 25 k-points, bands at 10 k-points): 4.8 min on 16 vCPUs (AMD EPYC).", "Together these used 4.1 vCPU-hours."]}}